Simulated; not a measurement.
{"formula": "C12H12N2O2S2", "space_group": "P2_1/c", "property": "spin–orbit splittings at the band edges", "method": {"name": "r²SCAN with spin–orbit coupling", "program": "dft", "known_error": "In our tests on 11 semiconductors with no atom heavier than tellurium, r²SCAN's split-off energies were typically 5% under the measured ones (in Carrier and Wei, arXiv:cond-mat/0403409), while its gaps are usually too narrow, and its spin splittings have had only one test against measurement (Sakano et al., arXiv:1205.3005)."}, "notes": ["The bands, and so the gap, were made self-consistent with spin–orbit coupling, with no atom moved.", "The crystal has an inversion, which with time reversal keeps every level twofold, so no band's spins are split.", "Coordinates of k are in the reciprocal axes of the conventional cell.", "The remaining notes are on the crystal's structure and ground state.", "In a crystal of molecules, the gap in r²SCAN+rVV10 was typically 35 to 45% narrower than by G₀W₀ in our tests."], "values": {"r²SCAN_gap_without_the_coupling_eV": 3.08, "r²SCAN_gap_with_the_coupling_eV": 3.08, "valence_top_at": "zone-boundary point k = (0.5, 0, 0)", "conduction_bottom_at": "zone-boundary point k = (0.5, 0, 0)", "valence_spin_splitting_meV": 0, "valence_spin_splitting_coefficient_α_eV_Å": 0, "conduction_spin_splitting_meV": 0, "conduction_spin_splitting_coefficient_α_eV_Å": 0}, "structure": {"cell": {"a": 8.04, "b": 6.912, "c": 10.622, "beta": 91.51}, "sites": [["C", "4e", 0.0423, 0.0918, 0.478], ["C", "4e", 0.2, 0.0274, 0.9276], ["C", "4e", 0.2278, 0.0965, 0.049], ["C", "4e", 0.2723, 0.6449, 0.391], ["C", "4e", 0.3736, 0.7452, 0.4766], ["C", "4e", 0.3989, 0.6743, 0.597], ["H", "4e", 0.0506, 0.6973, 0.0542], ["H", "4e", 0.1286, 0.0623, 0.4023], ["H", "4e", 0.1245, 0.11, 0.8616], ["H", "4e", 0.2503, 0.6997, 0.2968], ["H", "4e", 0.4339, 0.6221, 0.9488], ["H", "4e", 0.477, 0.7423, 0.669], ["O", "4e", 0.344, 0.0599, 0.2465], ["N", "4e", 0.3244, 0.5073, 0.6331], ["S", "4e", 0.1566, 0.1892, 0.6134]], "relaxed_in": "r²SCAN+rVV10", "starting_structure": "a measured one from the Crystallography Open Database"}, "ground_state": {"method": "r²SCAN+rVV10", "program": "dft", "energy_above_hull_meV_per_atom": 327, "magnetic_order": "none"}, "notes_on_the_results": {"notes": ["Without the coupling, neither edge is a threefold level that lies clear of the other bands, so no split-off energy is given.", "The remaining notes are on the crystal's structure and ground state.", "Its volume ends 5% smaller than in the measured structure from which it began. The calculation leaves out thermal and zero-point expansion."]}, "run_times": {"this_property": ["r²SCAN single point, 2 runs (60 atoms): 7 s (18 k-points) and 22 s (72 k-points) on 16 vCPUs (Intel Xeon).", "r²SCAN single point with band energies, 2 runs (60 atoms, 18 k-points): 14 s (bands at 19 k-points) and 27 s (bands at 69 k-points) on 16 vCPUs (Intel Xeon).", "r²SCAN+SOC single point with band energies (60 atoms, 18 k-points, with a search for the band edges over many further k-points): 34 s on 16 vCPUs (Intel Xeon).", "Together these used 28 vCPU-minutes."]}}